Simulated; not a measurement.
{"formula": "Cr2Rh6Pd", "space_group": "C2/m", "property": "relaxed structure and formation energy", "method": {"name": "r²SCAN", "program": "dft", "known_error": "On magnetic metals in our tests, it missed measured formation enthalpies by 0.08 eV per atom and volumes by 2% on average. Its competing phases and elements may have used any of our builds. Put on one zero, their energies agreed within 0.13 meV per atom in nine of ten, but about one magnetic run in fifty ended in another state."}, "notes": ["A learned potential took the relaxation's first steps, and DFT finished it. No distortion of lower symmetry was looked for, except any that an order of spins or orbitals brings, so the crystal may be unstable against one.", "The hull is built from a list of measured and predicted phases of these elements, in the same method. Most of those were relaxed by a learned potential and then loosely by DFT, which in a few left the potential's cell as it was.", "In our tests the cohesive energies of 22 transition metals missed by 0.4 eV per atom on average, and a compound carries its elements' errors in proportion.", "The states at the Fermi level are averaged over about 0.1 eV.", "A label such as Rh1 counts that element's sites, in the structure's order.", "Our list of phases has no other structure of this formula, so none was compared.", "r²SCAN puts the magnetic metals Cr, Fe and Co too low in energy beside many of their compounds, so one that has been made can seem unstable, most of all where that element is among its competing phases. In our tests, the formation energies of CoSb, Co₂P, Zr₂Co, HfCo₂, FeGe, FeSi and Cr₃Si lay about 0.1 to 0.2 eV per atom above measured ones, but those of Pt's alloys with Cr or Fe (CrPt₃, FePt, FePt₃ and Fe₃Pt) lay about as far below.", "r²SCAN can give a metal moments that are too large, or that the real one lacks, and can choose the wrong order."], "structure": {"cell": {"a": 8.506, "b": 3.814, "c": 8.091, "beta": 108.23}, "sites": [["Cr", "4i", 0.3306, 0, 0.7761], ["Rh", "4i", 0, 0, 0.6635], ["Rh", "4i", 0.3308, 0, 0.4419], ["Rh", "4i", 0.3329, 0, 0.1133], ["Pd", "2a", 0, 0, 0]], "relaxed_in": "r²SCAN", "before_relaxation": {"source": "a calculated one from the Alexandria database", "space_group": "C2/m", "cell": {"a": 8.53, "b": 3.826, "c": 8.108, "beta": 108.1}, "sites": [["Cr", "4i", 0.3281, 0, 0.7764], ["Rh", "4i", 0.0002, 0, 0.6663], ["Rh", "4i", 0.3303, 0, 0.4435], ["Rh", "4i", 0.3329, 0, 0.1131], ["Pd", "2a", 0, 0, 0]]}}, "values": {"formation_energy_eV_per_atom": -0.07, "energy_above_hull_meV_per_atom": 69, "cohesive_energy_eV_per_atom": 4.93, "band_gap_eV": 0.0, "states_at_fermi_level_per_eV_per_atom": 0.92, "unenhanced_sommerfeld_coefficient_mJ_per_K2_per_mol_of_atoms": 2.17, "density_g_per_cm3": 11.03, "volume_Å3_per_atom": 13.85, "magnetic_order": "ferrimagnetic", "kind_of_order_is_decided_in_this_method": true, "net_moment_μB_per_formula_unit": 2.79, "dimensions_of_bonding": 3, "is_polar": false, "nearest_neighbours_Å": {"Rh–Rh": 2.65, "Cr–Rh": 2.67, "Rh–Pd": 2.69}, "neighbours": {"Cr": "10 Rh at 2.67 to 2.72 Å and 2 Pd at 2.71 Å [cuboctahedron]", "Rh1": "8 Rh at 2.65 to 2.70 Å, 3 Cr (1 at 2.67 and 2 at 2.71 Å) and 1 Pd at 2.72 Å [cuboctahedron]", "Rh2": "9 Rh at 2.66 to 2.73 Å and 3 Cr (2 at 2.67 and 1 at 2.70 Å) [cuboctahedron]", "Rh3": "5 Rh (1 at 2.66, 2 at 2.70 and 2 at 2.71 Å), 4 Cr (2 at 2.67 and 2 at 2.72 Å) and 3 Pd (1 at 2.69 and 2 at 2.70 Å) [cuboctahedron]", "Pd": "8 Rh (2 at 2.69, 4 at 2.70 and 2 at 2.72 Å) and 4 Cr at 2.71 Å [cuboctahedron]"}, "shortest_distances_of_other_pairs_Å": {"Cr–Cr": 3.81, "Pd–Pd": 3.81}, "lowest_mixture_of_other_formulas": [{"formula": "CrRh3", "space_group": "Pm-3m", "share_of_atoms": 0.833, "formation_energy_eV_per_atom": -0.155, "structure_is_from": "the Materials Project"}, {"formula": "CrPd8", "space_group": "I4/mmm", "share_of_atoms": 0.125, "formation_energy_eV_per_atom": -0.078, "structure_is_from": "OQMD"}, {"formula": "Rh", "share_of_atoms": 0.042}], "energy_above_that_mixture_meV_per_atom": 69}, "notes_on_the_results": {"notes": ["The formation energy is relative to antiferromagnetic bcc Cr, fcc Rh and fcc Pd (ferromagnetic in r²SCAN, unlike the real metal; the moments lower that metal by about 10 meV per Pd atom)."]}, "run_times": {"relaxation_and_ground_state": ["The learned potential PET-OMat, first guess at the structure, which DFT may not use (9 atoms): 9 s on 4 vCPUs (Intel Xeon).", "r²SCAN single point (9 atoms, 72 k-points, spin-polarised): 44 s on 4 vCPUs (Intel Xeon).", "r²SCAN single point (9 atoms, 384 k-points, spin-polarised, light settings): 53 s on 16 vCPUs (Intel Xeon).", "r²SCAN relaxation, 2 runs (spin-polarised, 5 steps): 41 s (18 atoms, 150 k-points) and 46 s (9 atoms, 320 k-points) on 16 vCPUs (Intel Xeon).", "r²SCAN single point (9 atoms, 384 k-points, light settings): 28 s on 4 vCPUs (Intel Xeon).", "r²SCAN single point, 14 runs (spin-polarised): from 11 s (9 atoms, 384 k-points, light settings) to 69 s (18 atoms, 192 k-points, light settings) on 16 vCPUs, summing to 8.5 min.", "r²SCAN single point with band energies (9 atoms, 768 k-points, bands at 548 k-points, spin-polarised): 59 s on 16 vCPUs (Intel Xeon).", "Together these used 3.2 vCPU-hours."]}}